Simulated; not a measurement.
{"formula": "Li2PaPuSe4", "space_group": "P2/m", "property": "relaxed structure and formation energy", "method": {"name": "r²SCAN", "program": "dft", "known_error": "On compounds of Pa to Cm in our tests, with or without rVV10, it missed over 50 measured formation enthalpies by 0.07 to 0.08 eV per atom and 147 volumes by 2.2% on average."}, "notes": ["A learned potential took the relaxation's first steps, and DFT finished it. No distortion of lower symmetry was looked for, except any that an order of spins or orbitals brings, so the crystal may be unstable against one.", "The values with spin–orbit coupling rest on a further run, with no atom moved and the spins started along c. All the others leave it out. With Pa to Cm we haven't tested the coupling's effect on the formation energy against measurement, and it can differ much between functionals and between programs.", "The hull is built from a list of measured and predicted phases of these elements, in the same method. Most of those were relaxed by a learned potential and then loosely by DFT, which in a few left the potential's cell as it was.", "In our tests the cohesive energies of Th to Cm missed by up to 1 eV per atom.", "The density takes Pu's mass number as 244.", "The states at the Fermi level are averaged over about 0.1 eV.", "A label such as Li1 counts that element's sites, in the structure's order.", "Our list of phases has no other structure of this formula, so none was compared.", "Few compounds of Pa have been made, so a missing competing phase is likelier than usual.", "A partly filled 5f shell has several states in r²SCAN, and a calculation can end in one that is up to 0.1 eV per atom above the lowest, with another gap and another ranking of the magnetic orders.", "The moments on protactinium and plutonium are the spins alone, without the orbital moment, which opposes the spin and is usually as large or larger. The real moments on protactinium and plutonium, and their order, may be quite different, or they may vanish. With five 5f electrons plutonium's real moment is about 1 μB at most, and with six it is zero, so a larger spin here doesn't mean a larger real moment.", "Protactinium and plutonium have no stable isotopes, so this crystal is radioactive.", "r²SCAN puts the filled 5f levels of protactinium and plutonium too high and the empty ones too low, which can close a gap, and then makes its magnetic order unreliable.", "r²SCAN can give a metal moments that are too large, or that the real one lacks, and can choose the wrong order."], "caution": "Some of these results are doubtful; see the notes after them.", "structure": {"cell": {"a": 6.993, "b": 4.102, "c": 7.138, "beta": 109.67}, "sites": [["Li", "1a", 0, 0, 0], ["Li", "1f", 0, 0.5, 0.5], ["Pa", "1e", 0.5, 0.5, 0], ["Pu", "1g", 0.5, 0, 0.5], ["Se", "2m", 0.2415, 0, 0.7525], ["Se", "2n", 0.2409, 0.5, 0.2405]], "relaxed_in": "r²SCAN", "before_relaxation": {"source": "a calculated one from the Alexandria database", "space_group": "P2/m", "cell": {"a": 6.937, "b": 4.075, "c": 7.091, "beta": 109.64}, "sites": [["Li", "1a", 0, 0, 0], ["Li", "1f", 0, 0.5, 0.5], ["Pa", "1e", 0.5, 0.5, 0], ["Pu", "1g", 0.5, 0, 0.5], ["Se", "2m", 0.2395, 0, 0.7513], ["Se", "2n", 0.2422, 0.5, 0.2409]]}}, "values": {"formation_energy_eV_per_atom": -1.638, "energy_above_hull_meV_per_atom": 26, "cohesive_energy_eV_per_atom": 4.5, "band_gap_eV": 0.0, "states_at_fermi_level_per_eV_per_atom": 0.36, "unenhanced_sommerfeld_coefficient_mJ_per_K2_per_mol_of_atoms": 0.85, "density_g_per_cm3": 6.93, "volume_Å3_per_atom": 24.1, "magnetic_order": "ferromagnetic", "kind_of_order_is_decided_in_this_method": false, "net_moment_μB_per_formula_unit": 7.0, "formation_energy_with_spin_orbit_eV_per_atom": -1.62, "band_gap_with_spin_orbit_eV": 0.0, "states_at_fermi_level_with_spin_orbit_per_eV_per_atom": 0.4, "dimensions_of_bonding": 3, "is_polar": false, "nearest_neighbours_Å": {"Li–Se": 2.83, "Pa–Se": 2.89, "Pu–Se": 2.94}, "neighbours": {"Li1": "6 Se (2 at 2.83 and 4 at 2.84 Å) [LiSe₆ octahedron]", "Li2": "6 Se (4 at 2.87 and 2 at 2.89 Å) [LiSe₆ octahedron, angles 87 to 93°]", "Pa": "6 Se (2 at 2.89 and 4 at 2.91 Å) [PaSe₆ octahedron]", "Pu": "6 Se (4 at 2.94 and 2 at 2.95 Å) [PuSe₆ octahedron]", "Se1": "3 Li (1 at 2.83 and 2 at 2.87 Å), 2 Pa at 2.91 Å and 1 Pu at 2.95 Å", "Se2": "3 Li (2 at 2.84 and 1 at 2.89 Å), 1 Pa at 2.89 Å and 2 Pu at 2.94 Å"}, "lowest_mixture_of_other_formulas": [{"formula": "Pu3Se4", "space_group": "I-43d", "share_of_atoms": 0.292, "formation_energy_eV_per_atom": -2.002, "structure_is_from": "the Materials Project"}, {"formula": "Li2Se", "space_group": "Fm-3m", "share_of_atoms": 0.25, "formation_energy_eV_per_atom": -1.429, "structure_is_from": "the Materials Project"}, {"formula": "Li2PaSe3", "space_group": "Fddd", "share_of_atoms": 0.25, "formation_energy_eV_per_atom": -1.561, "structure_is_by_analogy": true}, {"formula": "Pa2Se3", "space_group": "Pnma", "share_of_atoms": 0.208, "formation_energy_eV_per_atom": -1.596, "structure_is_by_analogy": true}], "energy_above_that_mixture_meV_per_atom": 26}, "notes_on_the_results": {"notes": ["Through its 6 Se, Li1 shares edges with 6 Li, 4 Pa and 2 Pu, and corners with 6 Pu. Through its 6 Se, Li2 shares edges with 6 Li, 2 Pa and 4 Pu, and corners with 6 Pa. Through its 6 Se, Pa shares edges with 6 Li, 2 Pa and 4 Pu, and corners with 6 Li. Through its 6 Se, Pu shares edges with 6 Li, 4 Pa and 2 Pu, and corners with 6 Li.", "The formation energy is relative to bcc Li, tetragonal Pa, distorted δ-Pu (not its usual form, antiferromagnetic in r²SCAN, unlike the real metal) and trigonal Se.", "The magnetic order is undecided, since the lowest states are too close to rank with confidence."]}, "run_times": {"relaxation_and_ground_state": ["The learned potential PET-OMat, first guess at the structure, which DFT may not use (8 atoms): 7 s on 4 vCPUs (Intel Xeon).", "r²SCAN single point, 4 runs (8 atoms, spin-polarised): from 67 s (54 k-points) to 3.1 min (180 k-points, light settings) on 4 vCPUs (Intel Xeon), summing to 8.2 min.", "r²SCAN single point, 19 runs (spin-polarised): from 46 s (16 atoms, 100 k-points, light settings) to 9.5 min (32 atoms, 126 k-points) on 16 vCPUs, summing to 42 min.", "r²SCAN relaxation (8 atoms, 224 k-points, spin-polarised, 6 steps): 2.8 min on 16 vCPUs (Intel Xeon).", "r²SCAN single point with band energies, 2 runs (8 atoms, 504 k-points, spin-polarised): 2.1 min (bands at 13 k-points) and 3.6 min (bands at 324 k-points) on 16 vCPUs (Intel Xeon).", "r²SCAN single point with density of states (8 atoms, 96 k-points, 768-point k-mesh for the density of states, spin-polarised): 43 s on 16 vCPUs (Intel Xeon).", "r²SCAN+SOC single point with density of states (8 atoms, 96 k-points, 768-point k-mesh for the density of states): 5.8 min on 16 vCPUs (Intel Xeon).", "Together these used 16 vCPU-hours."]}}